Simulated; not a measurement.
{"formula": "VPt3", "space_group": "I4/mmm", "property": "a calculation that gave no result", "of": "relaxed structure and ground state", "method": {"name": "r²SCAN", "program": "ABINIT 10.8.3", "in_general": "The crystal is relaxed with density functional theory in ABINIT, a plane-wave PAW code, using r²SCAN, a meta-GGA functional, with spin. DFT starts from a learned potential's guess (PET-MAD or PET-OMat) where that lies near the starting structure, and from the starting structure too where the guess goes far. A few collinear magnetic orders are tried wherever a moment survives, and the relaxation keeps the starting symmetry unless such an order lowers it. All this is at 0 K, for perfectly ordered crystals, without zero-point energy, spin–orbit coupling, a Hubbard U or long-range dispersion forces. ABINIT's PAW files are the JTH set, which was made with PBE."}, "notes": ["Its times may leave out other runs that it had begun."], "structure": {"relaxed_in": null, "starting_structure": "a measured one from the Crystallography Open Database", "before_relaxation": {"space_group": "I4/mmm", "cell": {"a": 3.861, "c": 7.824}, "sites": [["V", "2a", 0, 0, 0], ["Pt", "2b", 0, 0, 0.5], ["Pt", "4d", 0, 0.5, 0.25]]}}, "notes_on_the_results": {"notes": ["The electrons settled in another state when the bands were calculated."]}, "run_times": {"this_calculation": ["The learned potential PET-OMat, first guess at the structure, which DFT may not use (4 atoms): 9 s on 4 vCPUs (Intel Xeon).", "ABINIT, r²SCAN single point, 13 runs (light settings): from 52 s (4 atoms, 400 k-points) to 24 min (8 atoms, 256 k-points, spin-polarised) on 16 vCPUs, summing to 70 min.", "The learned potential PET-OMat, finite-difference Hessian to precondition DFT's relaxation, 2 runs (4 atoms): 8 to 9 s each on 4 vCPUs (Intel Xeon).", "ABINIT, r²SCAN relaxation, 2 runs (4 atoms, spin-polarised, 5 steps): 13 min (400 k-points) and 36 min (2,025 k-points) on 16 vCPUs.", "ABINIT, r²SCAN single point with band energies, 3 runs (4 atoms, 2,025 k-points, bands at 199 k-points, spin-polarised): 11 to 15 min each on 16 vCPUs (AMD EPYC), summing to 40 min.", "Together these used 43 vCPU-hours."]}}